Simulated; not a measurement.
{"formula": "CuAu6Ga2", "space_group": "C2/m", "property": "Bader charges", "method": {"name": "r²SCAN, with Bader's analysis of the density", "program": "our DFT code", "known_error": "In our tests on over 100 crystals, our DFT code's and VASP's mean charges of an element differed by 0.01 e in the median, and by about 0.3 e at most, in perchlorates, where our DFT code's match a calculation with all the electrons."}, "notes": ["Sites are numbered by element in the order of the structure's list, and are given only where an element's atoms differ by 0.05 e or more.", "A Bader charge is not an oxidation state: in a salt it's usually smaller, and in an alloy it also counts how the atoms share the space.", "Our own script averages the atoms' charges, and gives any maximum of the density on a bond between two like atoms of a non-metal or metalloid to those atoms.", "Electrons between the atoms, as in an electride, count as an atom's unless the density has a maximum there.", "The values leave out spin–orbit coupling."], "structure": {"cell": {"a": 11.749, "b": 3.928, "c": 8.443, "beta": 129.64}, "sites": [["Cu", "2a", 0, 0, 0], ["Au", "4i", 0.0138, 0, 0.6786], ["Au", "4i", 0.3061, 0, 0.3496], ["Au", "4i", 0.3354, 0, 0.9903], ["Ga", "4i", 0.3697, 0, 0.7065]], "relaxed_in": "r²SCAN", "starting_structure": "a calculated one from the Alexandria database"}, "values": {"mean_charges_e": {"Cu": 0.32, "Au": -0.3, "Ga": 0.75}, "charges_of_unlike_sites_e": {"Au1": -0.24, "Au2": -0.38, "Au3": -0.29}, "mean_basin_volumes_Å3": {"Cu": 11.3, "Au": 19.1, "Ga": 11.9}}, "ground_state": {"method": "r²SCAN", "program": "our DFT code", "energy_above_hull_meV_per_atom": 40, "magnetic_order": "none"}, "run_times": {"this_property": ["Our DFT code, r²SCAN single point with Bader charges (9 atoms, 648 k-points): 18 s on 16 vCPUs (AMD EPYC)."]}}